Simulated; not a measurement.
{"formula": "Ta2Co2GaSb", "space_group": "I-42d", "property": "infrared spectrum", "method": {"name": "r²SCAN, from the harmonic vibrations at Γ and the Born charges", "program": "dft", "known_error": "In our tests of r²SCAN on 200 measured infrared and Raman lines of 41 crystals, half of the frequencies were within 1.6% and nine in ten within 7%, soft ones worst, but no intensity was compared with a measurement."}, "notes": ["By symmetry, the optical modes are 2A1 + 4B1, seen in Raman spectra alone; 4B2 + 10E, seen in both Raman and infrared spectra; and 3A2, seen in neither.", "Only a few kinds of bond are examined in naming a mode's motion, so it may also stretch others.", "The lines are at their harmonic, transverse frequencies. Stability away from Γ wasn't calculated. Intensities are areas, averaged over directions and for a mole of the formula as it's written. A relative one has the largest as 100, and is null where symmetry forbids the line. Brackets give the direction of the field that is absorbed. Only the main shares of the kinetic energy are given.", "The values leave out spin–orbit coupling.", "The remaining notes are on the crystal's structure and ground state.", "In an intermetallic compound, boride, carbide or silicide of a transition metal, the gap in r²SCAN can be too wide as well as too narrow."], "values": {"infrared_active_lines": 14, "strongest_line_cm-1": 280, "its_intensity_km_per_mol": 1244, "total_intensity_km_per_mol": 3923, "highest_polar_longitudinal_frequency_cm-1": 331, "lines": [{"frequency_cm-1": 102, "symmetry": "B1", "relative_intensity": null, "raman_active": true, "kinetic_energy": "Ta 65%, Sb 24%"}, {"frequency_cm-1": 103, "symmetry": "E (⊥ c)", "relative_intensity": 0, "raman_active": true, "kinetic_energy": "Ta 68%, Sb 22%"}, {"frequency_cm-1": 108, "symmetry": "E (⊥ c)", "relative_intensity": 0, "raman_active": true, "kinetic_energy": "Ta 70%, Ga 15%"}, {"frequency_cm-1": 120, "symmetry": "E (⊥ c)", "relative_intensity": 0, "raman_active": true, "kinetic_energy": "Ta 62%, Sb 25%"}, {"frequency_cm-1": 151, "symmetry": "A2", "relative_intensity": null, "raman_active": false, "kinetic_energy": "Ta 100%"}, {"frequency_cm-1": 152, "symmetry": "A1", "relative_intensity": null, "raman_active": true, "kinetic_energy": "Ta 100%"}, {"frequency_cm-1": 171, "symmetry": "B2 (∥ c)", "relative_intensity": 0, "raman_active": true, "kinetic_energy": "Sb 70%, Ta 16%"}, {"frequency_cm-1": 182, "symmetry": "B1", "relative_intensity": null, "raman_active": true, "kinetic_energy": "Sb 51%, Ga 35%"}, {"frequency_cm-1": 185, "symmetry": "E (⊥ c)", "relative_intensity": 3, "raman_active": true, "kinetic_energy": "Ga 50%, Co 29%, Ta 19%"}, {"frequency_cm-1": 191, "symmetry": "E (⊥ c)", "relative_intensity": 3, "raman_active": true, "kinetic_energy": "Ga 50%, Ta 30%"}, {"frequency_cm-1": 195, "symmetry": "E (⊥ c)", "relative_intensity": 1, "raman_active": true, "kinetic_energy": "Ta 37%, Sb 34%, Co 24%"}, {"frequency_cm-1": 206, "symmetry": "B2 (∥ c)", "relative_intensity": 6, "raman_active": true, "kinetic_energy": "Ga 67%, Ta 25%"}, {"frequency_cm-1": 227, "symmetry": "E (⊥ c)", "relative_intensity": 0, "raman_active": true, "kinetic_energy": "Ta 35%, Sb 28%, Ga 25%"}, {"frequency_cm-1": 235, "symmetry": "B1", "relative_intensity": null, "raman_active": true, "kinetic_energy": "Ga 51%, Ta 29%, Sb 19%"}, {"frequency_cm-1": 240, "symmetry": "E (⊥ c)", "relative_intensity": 23, "raman_active": true, "kinetic_energy": "Co 58%, Ga 19%"}, {"frequency_cm-1": 253, "symmetry": "A2", "relative_intensity": null, "raman_active": false, "kinetic_energy": "Co 100%"}, {"frequency_cm-1": 257, "symmetry": "A1", "relative_intensity": null, "raman_active": true, "kinetic_energy": "Co 100%"}, {"frequency_cm-1": 258, "symmetry": "B2 (∥ c)", "relative_intensity": 72, "raman_active": true, "kinetic_energy": "Co 80%, Ga 15%"}, {"frequency_cm-1": 263, "symmetry": "E (⊥ c)", "relative_intensity": 80, "raman_active": true, "kinetic_energy": "Co 70%, Sb 18%", "motion": "stretches Co–Sb"}, {"frequency_cm-1": 280, "symmetry": "E (⊥ c)", "relative_intensity": 100, "raman_active": true, "kinetic_energy": "Co 74%, Sb 20%", "motion": "stretches Co–Sb"}, {"frequency_cm-1": 288, "symmetry": "B1", "relative_intensity": null, "raman_active": true, "kinetic_energy": "Co 91%", "motion": "stretches Co–Sb"}, {"frequency_cm-1": 297, "symmetry": "B2 (∥ c)", "relative_intensity": 26, "raman_active": true, "kinetic_energy": "Co 89%", "motion": "stretches Co–Sb"}, {"frequency_cm-1": 310, "symmetry": "A2", "relative_intensity": null, "raman_active": false, "kinetic_energy": "Co 100%", "motion": "stretches Co–Sb"}]}, "structure": {"cell": {"a": 5.809, "c": 11.577}, "sites": [["Ta", "8c", 0, 0, 0.2428], ["Co", "8d", 0.2501, 0.25, 0.125], ["Ga", "4a", 0, 0, 0], ["Sb", "4b", 0, 0, 0.5]], "relaxed_in": "r²SCAN", "starting_structure": "a calculated one from the Open Quantum Materials Database"}, "ground_state": {"method": "r²SCAN", "program": "dft", "energy_above_hull_meV_per_atom": 0, "magnetic_order": "none"}, "notes_on_the_results": {"notes": ["The Born charges, as means over directions and each element's atoms, are 4.02 for Ta, −5.70 for Co, 1.30 for Ga and 2.06 for Sb."]}, "run_times": {"this_property": ["r²SCAN DFPT Γ-point phonons, permittivity and Born charges with their ground state (12 atoms, 147 k-points, further k-points of its own for the field's response): 1.8 min on 16 vCPUs (Intel Xeon)."]}}